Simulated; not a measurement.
{"film": "amorphous In–Ga–Zn oxide (In:Ga:Zn = 3:1:2)", "defect": "one H in an oxygen vacancy", "method": "Plane-wave PAW DFT in VASP 6.6.1, with the potentials In_d, Ga_d_GW, Zn, O and H, at 450 eV, in a periodic amorphous cell of about 72 metal atoms, made self-consistent at the one k-point (¼, ¼, ¼). Each run begins with a rough one in PBEsol, which in a charged cell gives a BRMIX warning, as it starts from neutral atoms. Every run is a single point at a structure that r²SCAN relaxed in our DFT code, in a cell that a learned potential had quenched. A defect's structure is a minimum from a search about one site. It needn't be the lowest there, nor its charge the stable one. The cell has one defect for about 100 O, and a uniform background cancels any charge. Its O are matched to the perfect film's by the least movement, which also names any vacant site, and a distance from the defect is from the nearest of that site and its H. r²SCAN and LAK are meta-GGAs, and HSE06 is a screened hybrid. A quadrupole coupling, as NMR sees it, is C_Q = eQV_zz/h, where V_zz is the largest principal value in size of the electric field gradient at the nucleus, with the atoms at rest and no spin. η is that tensor's asymmetry, from 0 to 1, and near 1 the sign of C_Q means little. Q is 2.85783 for ²H, −25.58 for ¹⁷O, 772 for ¹¹⁵In, 107 for ⁷¹Ga and 122 for ⁶⁷Zn, in mb (Pyykkö, Mol. Phys. 116, 1328, 2018), the last good to 8%. The cores are frozen, so their polarisation is left out. The atoms described are any H, any hydroxyl's O, the nearest metal to any H on metal and, where electrons are trapped, the nearby metal or pair of metals whose spheres gain most s electrons in r²SCAN. Beside an H, those must also match the metals that hold the electrons in our DFT code. If that leaves no O or no metal, the most changed one is added, which is that within 4 Å whose 1s level the defect moves most, up or down. In, Ga and Zn count as bonded to O within 2.65, 2.35 and 2.5 Å, and to H within 2.45, 2.2 and 2.25, and H to O within 1.3.", "film's_making": "The film is modelled by 7 cubic, periodic and stoichiometric cells of 168 atoms, with no surface and no hydrogen of their own. A learned potential cooled each from a melt, at 10 K/ps from 1,900 to 700 K, at no pressure. 1 more of this film's cells was dropped for beginning to crystallise. r²SCAN relaxed the cells to zero pressure, though a cube keeps a shear stress of about 1 GPa, and aged them: it put a vacancy (neutral, and +2) or a proton at each O, or a hydride beside each metal atom, relaxed, undid that and relaxed again, and kept any form that was over 0.04 eV lower with no O–O or metal–metal bond. A wider search can still find lower ones. A sputtered or ALD film isn't made so, and its structure may differ.", "known_errors": "Against PySCF's r²SCAN with all electrons in 11 small molecules, the gradients at In, Ga and Zn were on average 10 to 12% too small with the usual potentials, and 2 to 4% with semicore ones, which free the next s and p shells. With either they were about 4% too small at O, and 3% too large at H. In four cells of amorphous InGaZnO₄, semicore potentials raised In's by 10%, Ga's by 9% and Zn's by 4%. No value here is corrected for that. In five defects' cells with the usual potentials, a cutoff of 600 eV or four k-points moved an element's in r²SCAN by under 1% on average. No larger cell was tried, and no second code has repeated a film.", "lab_check": "Against seven measured couplings of Zn, Ga and O in crystalline oxides and hydroxides, r²SCAN's median miss was 20%, which misses our bar of 15%, LAK's 20% and HSE06's 18%. r²SCAN's were 20 to 26% too small at three Ga, 43% at the one Zn, and up to 17% too large at three O. With semicore potentials, which we tried afterwards, its median miss was 18%. We found none at In or H, or in a film.", "series": "Quadrupole couplings: single H atoms in oxygen vacancies in amorphous In–Ga–Zn oxide (In:Ga:Zn = 3:1:2)", "cell": {"name": "cell 3, site 135", "atoms_with_no_defect": "In36 Ga12 Zn24 O96", "side_Å": 13.04, "film's_density_g/cm³": 6.19}, "charge": "−1", "hydrogen_is": "H on metal", "metals_about_the_vacant_site_in_the_perfect_film": "In2Ga", "atoms_within_4_Å_of_the_defect_or_described_below,_by_their_numbers_in_this_cell,_xyz_in_Å": "the vacant site: 0.34 0.41 0.06; H 167: 0.00 0.00 0.00; Ga 45: 0.81 -1.27 0.34; In 14: 1.17 2.19 1.11; In 12: -1.18 1.39 -1.49; O 124: 0.19 2.73 -0.74; O 142: -2.26 1.16 0.40; O 135: 0.15 -2.54 -0.91; O 79: -1.49 -0.54 -2.21; O 123: 2.65 -1.12 0.21; O 102: 0.67 -1.82 2.09; Ga 40: -1.65 -2.07 -1.18; Zn 65: -2.25 1.00 2.35; O 72: -2.86 -1.99 0.15; Zn 70: 0.89 -0.44 3.48; O 131: -0.67 0.90 3.53; Ga 36: 3.56 -0.35 1.66; O 106: 2.65 0.25 3.12; O 139: 2.73 3.46 0.25; In 10: -3.93 -0.07 0.13", "about_this_form": ["In r²SCAN this form's highest filled level lies over the conduction edge or within 0.3 eV of it, so in a larger cell the band may take its electrons.", "Its H is bonded as at charge +1, and metals nearby trap the two further electrons. Except in Ga-rich films with no In, such forms nearly always lie over their site's form at +1 in HSE06, even with the Fermi level at the conduction edge."], "nuclei": [{"nucleus": "²H of atom 167", "is": "an H on metal", "neighbours_(and_how_many_O_each_metal_has)": "Ga at 1.55 Å (3 O), In at 2.35 Å (5 O); nearest O at 2.57 and 2.70 Å", "C_Q_MHz": {"r²SCAN": 0.087, "LAK": 0.091, "HSE06": 0.088}, "η": {"r²SCAN": 0.07, "LAK": 0.08, "HSE06": 0.06}}, {"nucleus": "¹⁷O of atom 106", "is": "the most changed O within 4 Å", "neighbours_(and_how_many_O_each_metal_has)": "Ga at 1.82 Å (4 O), Zn at 1.93 Å (4 O), Zn at 1.97 Å (4 O)", "from_the_defect_Å": 3.84, "in_the_perfect_film": "Ga at 1.90 Å (4 O), Zn at 2.03 Å (4 O), Zn at 2.05 Å (4 O), In at 2.32 Å (5 O)", "moved_from_there_Å": 0.88, "in_the_perfect_film_in_r²SCAN": {"C_Q_MHz": -2.25, "η": 0.45}, "C_Q_MHz": {"r²SCAN": 4.73, "LAK": 4.52, "HSE06": 5.27}, "η": {"r²SCAN": 0.62, "LAK": 0.64, "HSE06": 0.58}}, {"nucleus": "⁷¹Ga of atom 45", "is": "the nearest metal to an H on metal", "neighbours": "O at 1.84, 1.85 and 1.89 Å; H at 1.55 Å; nearest metal Ga at 3.00 Å", "from_the_defect_Å": 1.55, "in_the_perfect_film": "O at 1.80, 1.85, 1.85 and 1.86 Å; nearest metal Ga at 3.10 Å", "moved_from_there_Å": 0.1, "in_the_perfect_film_in_r²SCAN": {"C_Q_MHz": -10.9, "η": 0.64}, "C_Q_MHz": {"r²SCAN": -22.9, "LAK": -22.7, "HSE06": -23.6}, "η": {"r²SCAN": 0.23, "LAK": 0.24, "HSE06": 0.24}}, {"nucleus": "¹¹⁵In of atom 14", "is": "a metal with a share of the trapped electrons", "neighbours": "O at 2.16, 2.17 and 2.18 Å; nearest metal Zn at 3.11 Å", "from_the_defect_Å": 2.23, "in_the_perfect_film": "O at 2.07, 2.10, 2.13, 2.19 and 2.32 Å; nearest metal Zn at 3.09 Å", "moved_from_there_Å": 0.16, "s_electrons_gained_in_r²SCAN": 0.25, "in_the_perfect_film_in_r²SCAN": {"C_Q_MHz": -228, "η": 0.25}, "C_Q_MHz": {"r²SCAN": -197, "LAK": -221, "HSE06": -227}, "η": {"r²SCAN": 0.51, "LAK": 0.44, "HSE06": 0.46}}], "other_atoms_within_4_Å": {"columns": "the atom (and its neighbours), its distance from the defect in Å, C_Q in MHz in the perfect film in r²SCAN, the same here in r²SCAN, LAK and HSE06, and η here in r²SCAN", "rows": ["In 12 (5 O and 1 H, was 6 O) 2.35 208 -221 -221 -236 0.15", "O 124 (In3, was In3Zn) 2.46 2.50 3.88 3.51 4.12 0.61", "O 142 (In2Zn, was In3Zn) 2.57 3.04 4.59 4.25 4.80 0.16", "O 135 (Ga3) 2.70 6.15 5.80 5.40 6.00 0.22", "O 79 (In2Ga) 2.72 5.05 5.07 4.61 5.32 0.47", "O 123 (InGa2) 2.78 4.63 4.42 4.07 4.63 0.25", "O 102 (InGaZn) 2.85 5.18 5.20 4.81 5.43 0.25", "Ga 40 (4 O) 2.90 -16.2 -15.8 -15.9 -16.5 0.38", "Zn 65 (4 O) 3.41 16.3 14.4 14.8 15.1 0.79", "O 72 (In2Ga) 3.48 5.23 5.10 4.72 5.34 0.96", "Zn 70 (4 O) 3.57 21.0 16.8 17.0 -17.4 0.98", "O 131 (GaZn3) 3.65 0.74 0.76 0.77 0.78 0.83", "Ga 36 (4 O) 3.68 -9.2 -14.0 -14.1 -15.2 0.66", "O 139 (In3Zn) 3.88 -1.92 -1.45 -1.44 -1.54 0.50", "In 10 (6 O) 3.93 -240 258 -255 -272 0.99"]}, "run_times": ["r²SCAN ground state, with core levels and field gradients, in VASP, 2 runs (168 atoms): 530 to 573 s each on 16 vCPUs (Intel Xeon).", "LAK ground state, with core levels and field gradients, in VASP (168 atoms): 999 s on 16 vCPUs (AMD EPYC).", "HSE06 ground state, with core levels and field gradients, in VASP (168 atoms): 3,542 s on 16 vCPUs (AMD EPYC)."]}